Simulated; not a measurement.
{"formula": "La4HfAs5", "space_group": "I4", "property": "optical response and colour of a metal", "method": {"name": "r²SCAN+rVV10", "program": "dft", "known_error": "In our tests on 21 metals, its reflectance near 633 nm missed the measured one by 4 percentage points in the median, but by 19 to 28 in copper, TiN and AuAl₂, and in an earlier test by 38 in VN."}, "notes": ["The spectrum is that of independent particles, without local fields or spin–orbit coupling. The free electrons' damping isn't calculated, but taken as 0.1 eV. The transitions between bands are smeared by 0.1 eV, and their lifetimes, which would smooth peaks and dips, are left out.", "A reflectance is a flat surface's at normal incidence, and the colour is that of its mirror reflection in daylight. They and ε are means over polarisations. The film is free-standing and has that mean ε, and the sunlight is AM1.5G. The sphere is far smaller than the wavelength, and a value for a range is a mean over photon energy.", "r²SCAN+rVV10 misplaces the f levels of La, so the transitions from or to them are unreliable.", "The lowest plasmon is taken as the first energy at which ε₁ rises through zero with an ε₂ under 2, or under 5 if that zero is sharp. The strongest peak of energy loss can lie far higher."], "values": {"unscreened_plasma_energy_of_free_electrons_eV": 2.79, "least_unscreened_plasma_energy_over_polarisations_eV": 2.73, "polarisation_of_plasmon_and_onset": "none, as they are those of the mean ε", "lowest_plasmon_eV": 0.88, "interband_onset_eV": null, "width_of_clear_window_above_plasmon_eV": 0.0, "reflectance_percent": {"450 nm": 38, "550 nm": 37, "633 nm": 37, "650 nm": 37}, "permittivity_at_633_nm": {"ε1": 10, "ε2": 9.8}, "interband_ε2": {"0.5 eV": 7.5, "0.75 eV": 2.5, "1 eV": 0.95, "1.25 eV": 2.1, "1.5 eV": 6.8, "2 eV": 9.7, "3 eV": 10, "5 eV": 8.7}, "colour_CIELAB": {"L*": 67, "a*": 0, "b*": -1, "C*": 1}, "sunlight_absorbed_by_an_opaque_piece_percent": 63, "daylight_through_a_10_nm_film_percent": 38, "width_of_hyperbolic_range_eV": 0.0, "absorption_of_a_small_sphere_in_water_um2_per_um3": {"400 to 700 nm": 11, "700 to 1350 nm": 3.3}, "mean_interband_ε2_from_800_to_2500_nm": 3.0}, "structure": {"cell": {"a": 9.464, "c": 6.053}, "sites": [["La", "8c", 0.0954, 0.3004, 0], ["Hf", "2a", 0, 0, 0.4776], ["As", "2a", 0, 0, 0.0179], ["As", "8c", 0.094, 0.2789, 0.4993]], "relaxed_in": "r²SCAN+rVV10", "starting_structure": "a calculated one from the Alexandria database"}, "ground_state": {"method": "r²SCAN+rVV10", "program": "dft", "energy_above_hull_meV_per_atom": 60, "magnetic_order": "none"}, "notes_on_the_results": {"notes": ["The free electrons' plasma energy is 2.79 eV (2.7 across c and 2.9 along c). With the transitions between bands, the lowest plasmon lies at 0.88 eV, where the mean ε₁ rises through zero and ε₂, with the free electrons' part, is 2.6. With such a loss a zero counts only if its width is under a fifth of its energy, and this one's width is 0.15 eV, which depends on the assumed damping. By axis, the lowest plasmons are: 0.90 eV across c and 0.84 eV along c.", "Up to 8 eV, the mean ε₂ of the transitions between bands has a local peak of 11 at 3.8 eV. It is already over 1 at 0.3 eV, the lowest energy that is looked at, so no onset is given. It is over 1 at the plasmon, so no clear window, in which it would stay under 1, opens there.", "Between 0.5 and 5 eV, a small sphere of it in water absorbs with its most prominent peak at 0.80 eV, where its cross-section for each volume is 21 μm² per μm³ and ε is −3.7 + 4.0i for the polarisation that absorbs most. By 5 eV that cross-section has risen further, to 47. The sphere's plasmon needs ε₁ near −3.5 and a small ε₂."]}, "run_times": {"this_property": ["r²SCAN+rVV10 single point with independent-particle optics (10 atoms, 256 k-points, 128-point k-mesh for the optics, 203 bands, k·p interpolation between the k-points): 50 s on 16 vCPUs (AMD EPYC)."]}}